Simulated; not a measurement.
{"formula": "BiHgF5", "space_group": "C2/c", "property": "relaxed structure and formation energy", "method": {"name": "r²SCAN", "program": "dft", "known_error": "On oxides and halides in our tests, it missed measured formation enthalpies by 0.07 eV per atom and volumes by 1% on average. Its competing phases and elements may have used any of our builds. Put on one zero, their energies agreed within 0.13 meV per atom in nine of ten, but about one magnetic run in fifty ended in another state."}, "notes": ["The values with spin–orbit coupling rest on a further run, with no atom moved. All the others leave it out. In our tests on four compounds of Pb, formation energies lay 0.12 eV per atom below measured enthalpies on average without the coupling, and 0.03 below with it.", "The hull is built from a list of measured and predicted phases of these elements, in the same method. Most of those were relaxed by a learned potential and then loosely by DFT, which in a few left the potential's cell as it was.", "Without spin–orbit coupling, which lowers free atoms of Tl, Pb, Bi and Po, the cohesive energy is too high.", "A label such as F1 counts that element's sites, in the structure's order.", "The formation energy is relative to rhombohedral Bi, solid Hg and F₂ molecules.", "Our list of phases has no other structure of this formula, so none was compared.", "Without spin–orbit coupling, the gap in r²SCAN of a compound of Pb, Bi or Po can be far wider than the real one, as it is in PbTe and Bi₂Te₃.", "With spin–orbit coupling a gap in r²SCAN is usually too narrow, so it needn't be nearer the real one than the gap without."], "caution": "Some of these results are doubtful; see the notes after them.", "values": {"formation_energy_eV_per_atom": -2.109, "energy_above_hull_meV_per_atom": 75, "cohesive_energy_eV_per_atom": 3.13, "band_gap_eV": 3.48, "gap_is_direct": false, "least_direct_gap_eV": 3.5, "density_g_per_cm3": 8.11, "volume_Å3_per_atom": 14.75, "magnetic_order": "none", "formation_energy_with_spin_orbit_eV_per_atom": -2.017, "band_gap_with_spin_orbit_eV": 3.33, "least_direct_gap_with_spin_orbit_eV": 3.36, "dimensions_of_bonding": 3, "is_polar": false, "nearest_neighbours_Å": {"Bi–F": 2.21, "Hg–F": 2.23}, "neighbours": {"Bi": "7 F (5 at 2.21 to 2.29 and 2 at 2.57 Å)", "Hg": "6 F (2 at 2.23, 2 at 2.28 and 2 at 2.46 Å)", "F1": "1 Bi at 2.21 Å and 2 Hg at 2.28 Å", "F2": "2 Bi at 2.29 and 2.57 Å and 1 Hg at 2.46 Å", "F3": "1 Hg at 2.23 Å and 1 Bi at 2.26 Å (Hg–F–Bi 128°)"}, "shortest_distances_of_other_pairs_Å": {"Bi–Hg": 3.79}, "lowest_mixture_of_other_formulas": [{"formula": "BiF3", "space_group": "Pnma", "share_of_atoms": 0.571, "formation_energy_eV_per_atom": -2.612, "structure_is_from": "the Materials Project"}, {"formula": "HgF2", "space_group": "Fm-3m", "share_of_atoms": 0.429, "formation_energy_eV_per_atom": -1.614, "structure_is_from": "the Materials Project"}], "energy_above_that_mixture_meV_per_atom": 75}, "structure": {"cell": {"a": 7.303, "b": 6.898, "c": 8.235, "beta": 95.33}, "sites": [["Bi", "4e", 0, 0.4612, 0.25], ["Hg", "4a", 0, 0, 0], ["F", "4e", 0, 0.1416, 0.25], ["F", "8f", 0.091, 0.3435, 1.0109], ["F", "8f", 0.2161, 0.1489, 0.6648]], "relaxed_in": "r²SCAN", "before_relaxation": {"source": "a calculated one from the Alexandria database", "space_group": "C2/c", "cell": {"a": 8.554, "b": 7.655, "c": 7.87, "beta": 102.54}, "sites": [["Bi", "4e", 0, 0.4547, 0.25], ["Hg", "4a", 0, 0, 0], ["F", "4e", 0, 0.1539, 0.25], ["F", "8f", 0.0301, 0.3331, 0.9694], ["F", "8f", 0.2315, 0.0777, 0.6732]]}}, "notes_on_the_results": {"notes": ["DFT reaches this structure both by itself and after a learned potential has taken the relaxation's first steps. No distortion of lower symmetry was looked for, except any that an order of spins or orbitals brings, so the crystal may be unstable against one.", "The crystal's relaxation moved far from the starting structure.", "Through its 7 F, Bi shares edges with 2 Bi and 2 Hg, and corners with 4 Hg. Through its 6 F, Hg shares edges with 2 Bi, and corners with 4 Bi and 2 Hg (Hg–F–Hg 129°).", "No moments survive from a start with parallel spins.", "The band gap is indirect, from a point near k = (0.65, 0.08, 0.06) to the zone-boundary point k = (0.5, 0.5, 0). The least direct gap lies at the zone-boundary point k = (0.5, 0.5, 0). Here k is in the reciprocal axes of the conventional cell."]}, "run_times": {"relaxation_and_ground_state": ["The learned potential PET-MAD, first guess at the structure, which DFT may not use (14 atoms): 12 s on 4 vCPUs (Intel Xeon).", "r²SCAN single point, 4 runs (14 atoms): from 7 s (30 k-points) to 37 s (192 k-points) on 4 vCPUs (Intel Xeon), summing to 95 s.", "r²SCAN relaxation (14 atoms, 48 k-points, 7 steps): 8 s on 16 vCPUs (Intel Xeon).", "r²SCAN relaxation, 2 runs (14 atoms, 30 k-points): 17 s (2 steps) and 28 s (11 steps) on 4 vCPUs (Intel Xeon).", "r²SCAN single point with band energies (14 atoms, 48 k-points, bands at 79 k-points): 11 s on 16 vCPUs (Intel Xeon).", "r²SCAN single point with band energies (14 atoms, 48 k-points, bands at 23 k-points): 13 s on 4 vCPUs (Intel Xeon).", "r²SCAN+SOC single point with band energies, 2 runs (14 atoms, 30 k-points): 8 s (bands at 11 k-points) and 15 s (with a search for the band edges over many further k-points) on 16 vCPUs (Intel Xeon).", "Together these used 22 vCPU-minutes."]}}